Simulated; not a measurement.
{"formula": "AlV2O4", "space_group": "I4_1/amd", "property": "surface energy and work function", "of": {"face": "(1 0 1)", "terminations": ["V, with Al at 0.59 Å beneath it as cut", "Al, with 4 O at 0.59 Å beneath it as cut"]}, "method": {"name": "r²SCAN on a slab", "program": "dft", "known_error": "In our r²SCAN tests on four faces of Fe and Ni, work functions were 0.25 to 1.0 eV too low, and Fe's mean surface energy matched measurement; other magnets' are untested."}, "notes": ["The slab was started in the crystal's magnetic order, and no other was tried at the face.", "The surface stress is rough: in our test on one face of a metal, it went from 0.8 to 1.9 N/m with the mesh and the thickness.", "The moments are sizes, for each element's outermost atoms, however deep those lie. Each is within a sphere whose radius is about 0.4 of its atom's shortest bond, so a change in that bond at the face changes the value by that alone.", "The cut breaks 10.2 V–O (2.05 to 2.09 Å) and 6.8 Al–O (1.78 Å) bonds per nm², for the two new faces together.", "The slab's two sides differ, so its energy and stress are their means, and any pair of numbers is in the order of the terminations.", "In r²SCAN+U (U = 1 eV on V) the crystal is a metal. Here it's relaxed and cut without the U, since our slabs can't be started from the orbitals that it fills with one. The slab's d or f electrons may still have settled in other orbitals than the crystal's, which isn't checked directly.", "The slab's atoms weren't shaken in DFT, so any distortion that orders the orbitals at the face may have been missed. In our tests with a U on six faces whose ions have a choice of orbitals, shaking lowered two surface energies, by 12 and 23%.", "The slab is bare and stoichiometric. A learned potential (PET-OMat) chose its cut and starting positions, from which r²SCAN relaxed it, with its middle held. A reconstruction may have been missed, and no other thickness was tried.", "The remaining notes are on the crystal's structure and ground state.", "Without a U, r²SCAN can turn an insulating oxide or halide with moments into a metal.", "r²SCAN can give a metal moments that are too large, or that the real one lacks, and can choose the wrong order."], "caution": "Some of these results are doubtful; see the notes after them.", "structure": {"origin_choice": 2, "cell": {"a": 5.847, "c": 8.2}, "sites": [["Al", "4a", 0, 0.75, 0.125], ["V", "8d", 0, 0, 0.5], ["O", "16h", 0, -0.0014, 0.2496]], "relaxed_in": "r²SCAN", "starting_structure": "a calculated one from the Materials Project", "slab": {"atoms": 42, "thickness_A": 14.3, "surface_cell": {"a": 5.8, "b": 5.85, "gamma": 119.7}}}, "values": {"mean_surface_energy_J_per_m2": 2.25, "work_function_eV": [3.74, 3.79], "mean_tensile_surface_stress_averaged_over_directions_N_per_m": 0.1, "outer_atoms_move_out_from_slab_middle_A": [{"V": -0.07}, {"Al": -0.48}], "moment_within_spheres_of_topmost_atoms_μB": [{"V": 2.0}, {"V": 1.43}], "their_moment_within_spheres_in_the_crystal_μB": [{"V": 1.77}, {"V": 1.77}]}, "ground_state": {"method": "r²SCAN", "program": "dft", "energy_above_hull_meV_per_atom": 0, "magnetic_order": "antiferromagnetic"}, "notes_on_the_results": {"notes": ["The final run leaves forces of up to 0.24 eV/Å, so the slab isn't fully relaxed.", "The final run lies 0.04 J/m² above the end of the relaxation, so it may be in another state of its spins or orbitals, in which the atoms weren't relaxed.", "Another cut of this face gives 2.22 J/m².", "The remaining notes are on the crystal's structure and ground state.", "The crystal's structure is within 0.1 Å of space group Fd-3m.", "In its magnetic order, a distortion strains the crystal by up to 0.8%, which is averaged out in the structure that is given."]}, "run_times": {"this_property": ["The learned potential PET-OMat, first guess at the structure, which DFT may not use (14 atoms): 10 s on 4 vCPUs (AMD EPYC).", "The learned potential PET-OMat, screening and relaxations of candidate slabs, 4 runs: from 1.7 min (at most 96 atoms, 1 face) to 4.2 min (at most 96 atoms, 12 faces) on 16 vCPUs, summing to 10 min.", "r²SCAN relaxation in a fixed cell, with its SCF unconverged, 2 runs (spin-polarised, cell with vacuum): 24 min (84 atoms, 25 k-points) and 28 min (42 atoms, 49 k-points, 1 step) on 16 vCPUs (AMD EPYC).", "r²SCAN relaxation in a fixed cell, 2 runs (spin-polarised, cell with vacuum): 26 min (42 atoms, 49 k-points, 13 steps) and 2.8 h (84 atoms, 25 k-points, 11 steps) on 32 vCPUs (AMD EPYC).", "r²SCAN relaxation in a fixed cell, 5 runs (spin-polarised, cell with vacuum): from 10 min (42 atoms, 49 k-points, 10 steps) to 63 min (84 atoms, 25 k-points, 6 steps) on 16 vCPUs, summing to 2.8 h.", "r²SCAN single point, 13 runs (spin-polarised): from 69 s (14 atoms, 1,400 k-points) to 57 min (84 atoms, 49 k-points, cell with vacuum) on 16 vCPUs, summing to 2.6 h.", "r²SCAN single point with band energies (84 atoms, 49 k-points, bands at 16 k-points, spin-polarised, cell with vacuum): 52 min on 16 vCPUs (Intel Xeon).", "Together these used 220 vCPU-hours.", "These runs were for 7 cuts of its faces together."]}}